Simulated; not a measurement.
{"formula": "Mg2Ag6In", "space_group": "P4_2/mnm", "property": "optical response and colour of a metal", "method": {"name": "r²SCAN", "program": "dft", "known_error": "In our tests on 21 metals, its reflectance near 633 nm missed the measured one by 4 percentage points in the median, but by 19 to 28 in copper, TiN and AuAl₂, and in an earlier test by 38 in VN."}, "notes": ["The spectrum is that of independent particles, without local fields or spin–orbit coupling. The free electrons' damping isn't calculated, but taken as 0.1 eV. The transitions between bands are smeared by 0.1 eV, and their lifetimes, which would smooth peaks and dips, are left out.", "A reflectance is a flat surface's at normal incidence, and the colour is that of its mirror reflection in daylight. They and ε are means over polarisations. The film is free-standing and has that mean ε, and the sunlight is AM1.5G. The sphere is far smaller than the wavelength, and a value for a range is a mean over photon energy.", "r²SCAN puts the filled d bands of Ag too high, so any transitions from them begin too low, in a true metal by some tenths of an eV.", "The lowest plasmon is taken as the first energy at which ε₁ rises through zero with an ε₂ under 2, or under 5 if that zero is sharp. The strongest peak of energy loss can lie far higher."], "values": {"unscreened_plasma_energy_of_free_electrons_eV": 6.89, "polarisation_of_plasmon_and_onset": "none, as they are those of the mean ε", "lowest_plasmon_eV": 7.89, "interband_onset_eV": null, "reflectance_percent": {"450 nm": 70, "550 nm": 71, "633 nm": 74, "650 nm": 75}, "permittivity_at_633_nm": {"ε1": -14, "ε2": 11}, "interband_ε2": {"0.5 eV": 99, "0.75 eV": 46, "1 eV": 25, "1.25 eV": 13, "1.5 eV": 8.5, "2 eV": 11, "3 eV": 6.3, "5 eV": 3.0}, "plasmonic_quality_−ε1/ε2_at_633_nm": 1.2, "colour_CIELAB": {"L*": 88, "a*": 2, "b*": 1, "C*": 2}, "sunlight_absorbed_by_an_opaque_piece_percent": 18, "daylight_through_a_10_nm_film_percent": 31, "width_of_hyperbolic_range_eV": 0.0, "absorption_of_a_small_sphere_in_water_um2_per_um3": {"400 to 700 nm": 18, "700 to 1350 nm": 1.9}, "mean_interband_ε2_from_800_to_2500_nm": 32}, "structure": {"cell": {"a": 8.719, "c": 4.265}, "sites": [["Mg", "4f", 0.3171, 0.3171, 0], ["Ag", "4g", 0.3428, 0.6572, 0], ["Ag", "8i", 0.011, 0.664, 0], ["In", "2a", 0, 0, 0]], "relaxed_in": "r²SCAN", "starting_structure": "a calculated one from the Alexandria database"}, "ground_state": {"method": "r²SCAN", "program": "dft", "energy_above_hull_meV_per_atom": 8, "magnetic_order": "none"}, "notes_on_the_results": {"notes": ["The free electrons' plasma energy is 6.89 eV (6.8 across c and 7.0 along c). With the transitions between bands, the lowest plasmon lies at 7.89 eV, where the mean ε₁ rises through zero and ε₂, with the free electrons' part, is 1.8. By axis, the lowest plasmons are: none under 8 eV across c and 7.80 eV along c.", "Up to 8 eV, the mean ε₂ of the transitions between bands has a local peak of 11 at 2.1 eV. It is already over 1 at 0.3 eV, the lowest energy that is looked at, so no onset is given. A clear window, in which it stays under 1 just above the plasmon, is looked for only where the plasmon lies under 5 eV.", "At 633 nm, depending on the polarisation, it reflects 76% across c and 71% along c, a contrast of 5 points.", "The absorption of a small sphere of it in water has no strong, clear peak between 0.5 and 5 eV, but rises to 143 μm² per μm³ by 5 eV. The sphere's plasmon needs ε₁ near −3.5 and a small ε₂.", "From 7.80 eV to 8 eV, the highest that is looked at, ε₁ is negative for one polarisation and positive for another. But to count as hyperbolic it has to be larger in size than ε₂ in both, and no such range is 0.05 eV wide. Within that stretch it comes nearest at 7.85 eV, where ε is −0.04 + 1.8i across c and 0.04 + 1.8i along c."]}, "run_times": {"this_property": ["r²SCAN single point with independent-particle optics (18 atoms, 180 k-points, 45-point k-mesh for the optics, 245 bands, k·p interpolation between the k-points): 3.0 min on 4 vCPUs (Intel Xeon 6975P-C)."]}}